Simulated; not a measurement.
{"formula": "NiRhPdAl", "space_group": "F-43m", "property": "orbital make-up of the electronic states", "method": {"name": "r²SCAN, with Löwdin's projections of the states", "program": "our DFT code", "known_error": "In our tests on 61 crystals, our DFT code and VASP agreed within 0.05 eV on a centre and 1 point on a share nine times in ten, but another choice of orbitals often changes a share by 10 to 60% of itself, and typically moves a centre by 0.1 eV, or by 0.3 for an early metal's d and 0.7 for a metal's p."}, "notes": ["Our DFT code projects the states on free atoms' orbitals, made orthogonal by Löwdin's method, and our own script averages over energy, so counts and shares are approximate.", "A shell's centre is the mean energy of the middle 80% of its filled states, over all its element's atoms, and its marks are the means around their 10% and 90% points. Its count includes its share of the bonds, so a formally empty shell has one too.", "Energies are from the Fermi level, and states are counted down to −12 eV, or −17 for Al 3p. A shell may have gaps between its marks, so its centre is a mean and needn't be a level. Weight in a distant band can pull a mark far out, and the centre too.", "Densities of states are of both spins, and are converged to about 5%, except beside narrow peaks and in dips. Those at the Fermi level are averaged over about 0.1 eV, so beside a steep edge they take in its tail.", "The rest of the states lies in shells that aren't named, such as most elements' outer s, or in no orbital, as between the atoms. Most metals' empty p shells aren't projected on, so their neighbours' counts and shares take in part of that weight.", "The remaining notes are on the crystal's structure and ground state.", "r²SCAN can give a metal moments that are too large, or that the real one lacks, and can choose the wrong order."], "caution": "The crystal's structure or ground state is in some doubt; see the notes after the results.", "values": {"filled_shells": {"Ni 3d": {"electrons_per_atom": 8.7, "centre_eV": -1.78, "lower_mark_eV": -4.1, "upper_mark_eV": -0.4}, "Rh 4d": {"electrons_per_atom": 8.5, "centre_eV": -2.64, "lower_mark_eV": -5.0, "upper_mark_eV": -0.6}, "Pd 4d": {"electrons_per_atom": 9.3, "centre_eV": -3.68, "lower_mark_eV": -5.4, "upper_mark_eV": -1.4}, "Al 3p": {"electrons_per_atom": 2.2, "centre_eV": -3.98, "lower_mark_eV": -6.3, "upper_mark_eV": -1.2}}, "states_at_the_fermi_level_per_eV_per_atom": 0.59, "mean_states_per_eV_per_atom_in_ranges_from_the_fermi_level": {"−1.5 to 0 eV": 1.36, "−0.3 to 0 eV": 0.94, "0 to 0.3 eV": 0.66, "0 to 1.5 eV": 0.44}, "shares_at_the_fermi_level_percent": {"Ni 3d": 54, "Rh 4d": 26, "Pd 4d": 12, "Al 3p": 4, "the rest": 3}, "states_at_the_fermi_level_per_eV_per_atom_of_its_element": {"Ni 3d": 1.27, "Rh 4d": 0.62, "Pd 4d": 0.28, "Al 3p": 0.09}}, "structure": {"cell": {"a": 5.943}, "sites": [["Ni", "4a", 0, 0, 0], ["Rh", "4c", 0.25, 0.25, 0.25], ["Pd", "4d", 0.75, 0.75, 0.75], ["Al", "4b", 0.5, 0.5, 0.5]], "relaxed_in": "r²SCAN", "starting_structure": "a calculated one from the Alexandria database"}, "ground_state": {"method": "r²SCAN", "program": "our DFT code", "energy_above_hull_meV_per_atom": 82, "magnetic_order": "antiferromagnetic", "kind_of_order_is_decided_in_this_method": false}, "notes_on_the_results": {"notes": ["Within 1.5 eV of the Fermi level the density of states, per eV and atom and averaged over about 0.1 eV, is highest (1.89) at −1.10 eV. It stays above half of that from −1.53 to −0.38 eV, which reaches beyond those 1.5 eV. Within 1.5 eV of the Fermi level it is lowest (0.33) at +0.60 eV.", "The remaining notes are on the crystal's structure and ground state.", "The magnetic order is undecided, since the lowest states are too close to rank with confidence.", "A non-collinear magnetic order, of which none was calculated, is likely to be lower.", "In its magnetic order, a distortion strains the crystal by up to 1.1%, which is averaged out in the structure that is given."]}, "run_times": {"this_property": ["Our DFT code, r²SCAN single point with density of states (16 atoms, 7×7×7 k-mesh, 13×13×13 k-mesh for the density of states, spin-polarised): 2.5 min on 16 vCPUs (AMD EPYC)."]}}